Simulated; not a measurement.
{"formula": "MgMn3TiO8", "space_group": "Cm", "property": "band gap", "method": {"name": "HSE06, without phonons or spin–orbit coupling", "program": "dft", "known_error": "In our tests on 44 magnetic insulators of 3d metals, HSE06 missed the measured gap, mostly an edge of absorption, by 0.7 eV on average, and was usually too wide."}, "notes": ["Whether the gap is direct is judged in the zone of the magnetic cell, which is twice as large as the crystal's primitive cell and folds its bands.", "Excitations within a partly filled d shell can absorb light far below this gap.", "The remaining notes are on the crystal's structure and ground state.", "r²SCAN+U can choose the wrong magnetic order, or give one to a crystal that really has none."], "caution": "The crystal's structure or ground state is in some doubt; see the notes after the results.", "values": {"band_gap_eV": 2.57, "gap_type": "indirect", "least_direct_gap_eV": 2.68, "sizes_of_the_largest_moments_within_atomic_spheres_μB": {"Mn": 3.3}}, "structure": {"cell": {"a": 10.506, "b": 5.764, "c": 5.779, "beta": 122.88}, "sites": [["Mg", "2a", 0, 0, 0], ["Mn", "2a", 0.366, 0, 0.6158], ["Mn", "4b", 0.1149, 0.2548, 0.618], ["Ti", "2a", 0.3658, 0, 0.1318], ["O", "2a", 0.1336, 0, 0.8582], ["O", "2a", 0.1399, 0, 0.4154], ["O", "2a", 0.5802, 0, 0.8067], ["O", "2a", 0.5901, 0, 0.377], ["O", "4b", 0.3641, 0.2175, 0.374], ["O", "4b", 0.3656, 0.2255, 0.8669]], "relaxed_in": "r²SCAN+U (U = 1.7 eV on Mn and 1.4 eV on Ti)", "starting_structure": "a calculated one from the Materials Project"}, "ground_state": {"method": "r²SCAN+U", "program": "dft", "energy_above_hull_meV_per_atom": 92, "band_gap_eV": 1.33, "magnetic_order": "antiferromagnetic"}, "notes_on_the_results": {"notes": ["The remaining notes are on the crystal's structure and ground state.", "In rougher runs, whose k-points may differ, another magnetic order lies level with the one that is given, and has a gap in r²SCAN+U that is about 0.4 eV narrower.", "In its magnetic order, a distortion shifts atoms by up to 0.02 Å, which is averaged out in the structure that is given."]}, "run_times": {"this_property": ["HSE06 single point with band energies (26 atoms, 24 k-points, bands at 5 k-points, spin-polarised): 90 s on 16 vCPUs (AMD EPYC)."]}}